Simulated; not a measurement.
{"series": "Ions by the loss of X from Si(NEt2)X3, in the gas", "what_changes": "the ligand X", "about": "These values are gathered from the members' own records, and the series may have further members that aren't given here. A pair of members is compared in the methods that have both. The methods disagree on it if two put it in opposite orders, each by more than any stated margin, and it's otherwise too close to tell if one is within that margin. Signs are counted likewise. A percentage is null where the mean size is within the margin. Agreement between methods doesn't show that they're right.", "quantities": [{"quantity": "the threshold at 0 K of dissociative attachment, with the electron on what is lost, in eV", "methods_and_checks": ["A threshold is the least energy that an electron has to bring for the parts at rest, with no barrier or resonance calculated, and a negative one means that the step gives out energy. Single points in PySCF, in a triple-zeta basis with diffuse functions (quadruple zeta for CCSD(T)), on ωB97X-D3(BJ) structures, with a shared spin–orbit shift and, unless the value is vertical, zero-point energy. A member may never have been made. Each ion has the lowest form that any start reached. Other isomers weren't searched for, and may lie lower. Thresholds of attachment aren't checked against measurements."], "members": [{"member": "e⁻ + SiH3(NEt2) → SiH2(NEt2) + H⁻ (X = H)", "ωB97M-V": 3.03, "PBE0-D3(BJ)": 2.97, "r²SCAN-D4": 2.88, "B2GP-PLYP-D3(BJ)": 3.17, "CCSD(T)": 3.06}, {"member": "e⁻ + SiMe3(NEt2) → SiMe2(NEt2) + CH3⁻ (X = Me)", "ωB97M-V": 3.9, "PBE0-D3(BJ)": 3.78, "r²SCAN-D4": 3.65, "B2GP-PLYP-D3(BJ)": 3.82, "CCSD(T)": 3.8}, {"member": "e⁻ + SiF3(NEt2) → SiF2(NEt2) + F⁻ (X = F)", "ωB97M-V": 3.68, "PBE0-D3(BJ)": 3.5, "r²SCAN-D4": 3.52, "B2GP-PLYP-D3(BJ)": 3.58, "CCSD(T)": 3.71}, {"member": "e⁻ + SiCl3(NEt2) → SiCl2(NEt2) + Cl⁻ (X = Cl)", "ωB97M-V": 1.24, "PBE0-D3(BJ)": 1.1, "r²SCAN-D4": 1.03, "B2GP-PLYP-D3(BJ)": 1.17, "CCSD(T)": 1.23}, {"member": "e⁻ + Si(NEt2)(OMe)3 → Si(NEt2)(OMe)2 + OCH3⁻ (X = OMe, methoxo)", "ωB97M-V": 3.84, "PBE0-D3(BJ)": 3.58, "r²SCAN-D4": 3.5, "B2GP-PLYP-D3(BJ)": 3.75}], "agreement": {"margin": 0.05, "all methods": {"on_each_member's_sign": {"agree": 5, "disagree": 0}, "on_each_pair's_order": {"agree": 9, "disagree": 0, "too_close_to_tell": 1}}, "PBE0-D3(BJ) against ωB97M-V": {"on_each_member's_sign": {"agree": 5, "disagree": 0}, "on_each_pair's_order": {"agree": 10, "disagree": 0}, "mean_difference": -0.152, "mean_absolute_difference_as_percent_of_the_mean_size": 4.8, "mean_absolute_difference_in_changes_between_members_as_percent_of_their_mean_size": 7.5}, "r²SCAN-D4 against ωB97M-V": {"on_each_member's_sign": {"agree": 5, "disagree": 0}, "on_each_pair's_order": {"agree": 9, "disagree": 0, "too_close_to_tell": 1}, "mean_difference": -0.222, "mean_absolute_difference_as_percent_of_the_mean_size": 7.1, "mean_absolute_difference_in_changes_between_members_as_percent_of_their_mean_size": 7.7}, "B2GP-PLYP-D3(BJ) against ωB97M-V": {"on_each_member's_sign": {"agree": 5, "disagree": 0}, "on_each_pair's_order": {"agree": 10, "disagree": 0}, "mean_difference": -0.04, "mean_absolute_difference_as_percent_of_the_mean_size": 3.1, "mean_absolute_difference_in_changes_between_members_as_percent_of_their_mean_size": 8.2}, "CCSD(T) against ωB97M-V": {"on_each_member's_sign": {"agree": 4, "disagree": 0}, "on_each_pair's_order": {"agree": 6, "disagree": 0}, "mean_difference": -0.0125, "mean_absolute_difference_as_percent_of_the_mean_size": 1.4, "mean_absolute_difference_in_changes_between_members_as_percent_of_their_mean_size": 5.0}}}, {"quantity": "the threshold at 0 K of dissociative ionisation, in eV", "methods_and_checks": ["A threshold is the least energy that an electron has to bring for the parts at rest, with no barrier or resonance calculated, and a negative one means that the step gives out energy. Single points in PySCF, in a triple-zeta basis with diffuse functions (quadruple zeta for CCSD(T)), on ωB97X-D3(BJ) structures, with a shared spin–orbit shift and, unless the value is vertical, zero-point energy. A member may never have been made. Each ion has the lowest form that any start reached. Other isomers weren't searched for, and may lie lower. The check that follows covers only the members that are marked as within it. On 16 measured thresholds of dissociative ionisation (of halomethanes, three hydrides and three carbonyls), ωB97M-V is off by a mean of 0.25 eV (2.1%), which passes the limit of 3% that was set beforehand, as do its trends."], "members": [{"member": "e⁻ + SiH3(NEt2) → SiH2(NEt2)⁺ + H + 2 e⁻ (X = H)", "ωB97M-V": 9.83, "PBE0-D3(BJ)": 9.77, "r²SCAN-D4": 9.8, "B2GP-PLYP-D3(BJ)": 9.72, "CCSD(T)": 9.86}, {"member": "e⁻ + SiMe3(NEt2) → SiMe2(NEt2)⁺ + CH3 + 2 e⁻ (X = Me)", "ωB97M-V": 9.14, "PBE0-D3(BJ)": 9.06, "r²SCAN-D4": 8.92, "B2GP-PLYP-D3(BJ)": 9.01, "CCSD(T)": 9.17}, {"member": "e⁻ + SiF3(NEt2) → SiF2(NEt2)⁺ + F + 2 e⁻ (X = F)", "ωB97M-V": 13.85, "PBE0-D3(BJ)": 13.73, "r²SCAN-D4": 13.84, "B2GP-PLYP-D3(BJ)": 13.81, "CCSD(T)": 13.94}, {"member": "e⁻ + SiCl3(NEt2) → SiCl2(NEt2)⁺ + Cl + 2 e⁻ (X = Cl)", "ωB97M-V": 11.25, "PBE0-D3(BJ)": 11.21, "r²SCAN-D4": 11.2, "B2GP-PLYP-D3(BJ)": 11.12, "CCSD(T)": 11.22}, {"member": "e⁻ + Si(NEt2)(OMe)3 → Si(NEt2)(OMe)2⁺ + OCH3 + 2 e⁻ (X = OMe, methoxo)", "ωB97M-V": 10.69, "PBE0-D3(BJ)": 10.53, "r²SCAN-D4": 10.52, "B2GP-PLYP-D3(BJ)": 10.65}], "agreement": {"margin": 0.05, "all methods": {"on_each_member's_sign": {"agree": 5, "disagree": 0}, "on_each_pair's_order": {"agree": 10, "disagree": 0}}, "PBE0-D3(BJ) against ωB97M-V": {"on_each_member's_sign": {"agree": 5, "disagree": 0}, "on_each_pair's_order": {"agree": 10, "disagree": 0}, "mean_difference": -0.092, "mean_absolute_difference_as_percent_of_the_mean_size": 0.8, "mean_absolute_difference_in_changes_between_members_as_percent_of_their_mean_size": 2.8}, "r²SCAN-D4 against ωB97M-V": {"on_each_member's_sign": {"agree": 5, "disagree": 0}, "on_each_pair's_order": {"agree": 10, "disagree": 0}, "mean_difference": -0.096, "mean_absolute_difference_as_percent_of_the_mean_size": 0.9, "mean_absolute_difference_in_changes_between_members_as_percent_of_their_mean_size": 5.2}, "B2GP-PLYP-D3(BJ) against ωB97M-V": {"on_each_member's_sign": {"agree": 5, "disagree": 0}, "on_each_pair's_order": {"agree": 10, "disagree": 0}, "mean_difference": -0.09, "mean_absolute_difference_as_percent_of_the_mean_size": 0.8, "mean_absolute_difference_in_changes_between_members_as_percent_of_their_mean_size": 2.5}, "CCSD(T) against ωB97M-V": {"on_each_member's_sign": {"agree": 4, "disagree": 0}, "on_each_pair's_order": {"agree": 6, "disagree": 0}, "mean_difference": 0.03, "mean_absolute_difference_as_percent_of_the_mean_size": 0.4, "mean_absolute_difference_in_changes_between_members_as_percent_of_their_mean_size": 2.3}}}, {"quantity": "the threshold at 0 K of dissociative attachment, with the electron on what remains, in eV", "methods_and_checks": ["A threshold is the least energy that an electron has to bring for the parts at rest, with no barrier or resonance calculated, and a negative one means that the step gives out energy. Single points in PySCF, in a triple-zeta basis with diffuse functions (quadruple zeta for CCSD(T)), on ωB97X-D3(BJ) structures, with a shared spin–orbit shift and, unless the value is vertical, zero-point energy. A member may never have been made. Each ion has the lowest form that any start reached. Other isomers weren't searched for, and may lie lower. Thresholds of attachment aren't checked against measurements."], "members": [{"member": "e⁻ + SiH3(NEt2) → SiH2(NEt2)⁻ + H (X = H)", "ωB97M-V": 2.61, "PBE0-D3(BJ)": 2.56, "r²SCAN-D4": 2.59, "B2GP-PLYP-D3(BJ)": 2.7, "CCSD(T)": 2.65}, {"member": "e⁻ + SiMe3(NEt2) → SiMe2(NEt2)⁻ + CH3 (X = Me)", "ωB97M-V": 3.01, "PBE0-D3(BJ)": 2.97, "r²SCAN-D4": 2.83, "B2GP-PLYP-D3(BJ)": 2.99, "CCSD(T)": 2.93}, {"member": "e⁻ + SiF3(NEt2) → SiF2(NEt2)⁻ + F (X = F)", "ωB97M-V": 5.11, "PBE0-D3(BJ)": 5.06, "r²SCAN-D4": 5.24, "B2GP-PLYP-D3(BJ)": 5.25, "CCSD(T)": 5.25}, {"member": "e⁻ + SiCl3(NEt2) → SiCl2(NEt2)⁻ + Cl (X = Cl)", "ωB97M-V": 2.44, "PBE0-D3(BJ)": 2.48, "r²SCAN-D4": 2.54, "B2GP-PLYP-D3(BJ)": 2.48, "CCSD(T)": 2.45}, {"member": "e⁻ + Si(NEt2)(OMe)3 → Si(NEt2)(OMe)2⁻ + OCH3 (X = OMe, methoxo)", "ωB97M-V": 3.87, "PBE0-D3(BJ)": 3.75, "r²SCAN-D4": 3.74, "B2GP-PLYP-D3(BJ)": 4.04}], "agreement": {"margin": 0.05, "all methods": {"on_each_member's_sign": {"agree": 5, "disagree": 0}, "on_each_pair's_order": {"agree": 9, "disagree": 0, "too_close_to_tell": 1}}, "PBE0-D3(BJ) against ωB97M-V": {"on_each_member's_sign": {"agree": 5, "disagree": 0}, "on_each_pair's_order": {"agree": 10, "disagree": 0}, "mean_difference": -0.044, "mean_absolute_difference_as_percent_of_the_mean_size": 1.8, "mean_absolute_difference_in_changes_between_members_as_percent_of_their_mean_size": 5.0}, "r²SCAN-D4 against ωB97M-V": {"on_each_member's_sign": {"agree": 5, "disagree": 0}, "on_each_pair's_order": {"agree": 9, "disagree": 0, "too_close_to_tell": 1}, "mean_difference": -0.02, "mean_absolute_difference_as_percent_of_the_mean_size": 3.3, "mean_absolute_difference_in_changes_between_members_as_percent_of_their_mean_size": 12.9}, "B2GP-PLYP-D3(BJ) against ωB97M-V": {"on_each_member's_sign": {"agree": 5, "disagree": 0}, "on_each_pair's_order": {"agree": 10, "disagree": 0}, "mean_difference": 0.084, "mean_absolute_difference_as_percent_of_the_mean_size": 2.7, "mean_absolute_difference_in_changes_between_members_as_percent_of_their_mean_size": 7.3}, "CCSD(T) against ωB97M-V": {"on_each_member's_sign": {"agree": 4, "disagree": 0}, "on_each_pair's_order": {"agree": 6, "disagree": 0}, "mean_difference": 0.0275, "mean_absolute_difference_as_percent_of_the_mean_size": 2.1, "mean_absolute_difference_in_changes_between_members_as_percent_of_their_mean_size": 8.2}}}]}